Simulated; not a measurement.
{"property": "capture of carriers at a defect's level", "host": "zinc-blende AlAs", "formula": "AlAs", "space_group": "F-43m", "defect": "a vacancy of As", "symbol": "v_As", "level": "(+1/0)", "series": ["Capture at the levels of v_As in zinc-blende AlAs", "Capture at the (+1/0) level of v_As in zinc-blende AlAs, alone and with a neighbouring defect", "Capture at the (+1/0) level of defects on a site of As in zinc-blende AlAs", "Capture at the (+1/0) level of a vacancy on an anion's site, in several hosts"], "method": "Every value is calculated by DFT, and not measured, in our plane-wave PAW DFT code. Each is under its method's name: the screened hybrid HSE06; DD-r²SCAN, which is r²SCAN with a share of 1/ε∞ = 0.121 of unscreened exact exchange; the middle-range hybrid HISS; or plain r²SCAN, whose gap is too narrow. The cell has 216 sites, on r²SCAN's lattice, with a shifted 2×2×2 k-mesh and smooth cutoffs centred on 300 eV (HSE06 and HISS) and 360 eV (DD-r²SCAN and r²SCAN). The defect's runs and the band edges take large frozen cores for As. Each charge's start came from a search of many sites, shapes and spins in r²SCAN and HSE06, on an earlier build. HSE06 relaxed those starts. To find two states that a downhill path joins, one charge's structure is then given the other charge and relaxed. Each method relaxed both states at those spins, and followed each along the line through the minima, with closed shells kept unpolarised. Lower electronic states were searched for at both minima's structures, and not at the other points. The points take a looser SCF tolerance than the default, which moved a test's energy by under 0.2 meV. Where the carrier leaves its orbital on the defect, the difference of the two curves is extended as a straight line. Levels have Kumagai and Oba's correction (Phys. Rev. B 89, 195205), and count from that method's own band edges. The ions beyond the cell are added, as a second vibration that a point charge displaces, to the relaxation energies, Huang–Rhys factors, light, barriers and cross-sections. Cross-sections follow Alkauskas, Yan and Van de Walle (Phys. Rev. B 90, 075202), on each method's anharmonic curves. All take HSE06's electron–phonon coupling with the bands within 26 meV of the edge, uncorrected for the cell's charge, and a point charge's Sommerfeld factor at HSE06's harmonic mean mass. That analysis is by our own code. There is no spin–orbit coupling, dispersion term, vibrational entropy or narrowing of the gap by vibrations.", "lab_check": {"result": "This kind missed most of the marks that were set before it was compared with measurements. Only its levels passed. The figures are HSE06's, mostly for Si, Ge and GaN, and no gate oxide or silicon nitride was checked.", "levels": "Passed in HSE06 and DD-r²SCAN, and missed in the other two. 55 of 57 were found, and missed by 0.13 eV on average (10% of the gap), and by up to 0.67. DD-r²SCAN's missed by 0.13, HISS's by 0.18 and r²SCAN's by 0.28. Differences within a host missed by 0.14 eV, which is 90% of their mean size, though those over 0.2 eV had the right sign in 93% of pairs. The only three in oxides (Ga₂O₃ and ZnO) were all about 0.4 eV too shallow (34 to 71% of their depth). HSE06's gaps of GaN and AlN are 8% too narrow, and the other hybrids' 5 to 16% too wide. Oxides' gaps may be further off.", "relaxation_energies": "Missed. 20 were too large by 0.17 eV on average (53% of the measured mean), as an offset and not a factor, and the other hybrids' were larger still. In GaN about 0.07 eV of that comes from how the measured ones are defined. Changes within a host were good to 28%, and those over 0.1 eV had the right sign in 96% of pairs. Ten phonon energies were 37% too low, largely as they leave out the ions beyond the cell.", "light": "Missed. All 16 energies were too low, by 0.45 eV on average (17%; DD-r²SCAN's missed by 12% and HISS's by 11%) and by up to 1.3 in ZnO, though changes over 0.2 eV within a host all had the right sign. Ten widths in GaN were within 11% on average, but their order was unreliable.", "cross_sections": "Missed badly. 30 of 44 got a value. The 16 that release under three times their relaxation energy were off by a median factor of 10, and by up to 10⁵. The other 14 were off by a median factor of about 6,000, and by up to 10¹⁰ or more, nearly all too low, as were all 7 at attractive centres.", "barriers": "Missed. The cross-sections' own had a value for only 11, which missed by 0.02 eV on average, or as much as their size. Of the 16 classical barriers on the curves, 8 were under 0.1 eV, and the rest were 0.12 to 2.3 eV. So a high barrier or a small cross-section here doesn't show that the real capture is slow."}, "known_error": "A random sample, of 69 levels of 25 defects, was repeated in HSE06 in a cell about twice as large, at one k-point. In gaps over 2 eV the levels moved by 0.3% of the gap on average, the relaxation energies by 1.5% of their mean and the barriers by 5% of theirs. In narrower gaps those were 1.3%, 7% and 27%, the last mostly in a few cases. Cross-sections typically moved under twofold, but at worst by over 10⁵ (in Ge). By the later, fuller set of those repeats, about one in nine distances between the minima, and one in seven Huang–Rhys factors, moved by 10% or more. Searching 26 crossings in all coordinates changed their barriers by about 20% of their mean, and lowered 5 by over 0.1 eV. In a small cell, VASP's HSE06 repeated 172 sums of the two relaxation energies to 0.3% of their mean in the wider gaps, and to 0.5% in the narrower. In one more it ended in another electronic state, and was 55% higher. A barrier that rests on an extended curve is rough. Searching 61 defects again, with three times the random moves, found a lower state at 7 of their 183 stable charges (4%).", "definitions": "Q is the mass-weighted distance along the straight line from the higher charge's minimum (x = 0) to the lower's (x = 1). A charge's relaxation energy is its energy at the other's structure above its own minimum. Its phonon energy is from the cell's curvature along Q about that minimum, and its Huang–Rhys factor counts the phonons in its relaxation. A barrier on the curves is the least classical energy at which the two states meet, with the carrier at its band's edge. Tunnelling or a crossing off the line can make a real activation energy far lower, and a repulsive centre's field adds to it. Marcus's is (released − λ)²/4λ, for the mean relaxation energy λ, where the two are within twofold. A capture is inverted if it releases more than the final charge's relaxation energy. Light's energies are vertical ones, between the level and that band's edge. They're given where they lie in the gap and both charges keep the carrier on the defect, and don't show that it glows. A width is at half height, for a Gaussian. It takes one vibration along the line for all those in the cell, and so is narrower than they would give wherever soft and stiff ones both take part. A cross-section is for direct capture by many phonons alone, into one final structure, and is the coefficient over √(3kT/m), with the density-of-states mass. It leaves out capture through excited or hydrogen-like states, other vibrations, Auger capture and light, so a real one can be far larger. The carrier is taken to be in its band, though many oxides trap holes by themselves. A host's atom between the sites, with an empty site beside it, has sometimes just swung aside by about 1 Å, with its bonds whole. A small v is a vacancy.", "notes_with_values_in_HSE06_unless_they_name_another_method": ["Some of these results are doubtful; see the notes after them."], "band_gap_eV": {"HSE06": 2.08, "DD-r²SCAN": 2.35, "HISS": 2.38, "r²SCAN": 1.81}, "level_above_valence_band_eV": {"HSE06": 1.37, "DD-r²SCAN": 1.48, "HISS": 1.69, "r²SCAN": 1.14}, "distance_between_the_minima_u½Å": {"HSE06": 5.0, "DD-r²SCAN": 4.75, "HISS": 4.85, "r²SCAN": 4.74}, "longest_move_of_an_atom_Å": {"HSE06": 0.3, "DD-r²SCAN": 0.29, "HISS": 0.3, "r²SCAN": 0.29}, "part_of_each_relaxation_energy_from_ions_beyond_the_cell_eV": 0.03, "states": [{"charge": 1, "net_spin_μB": 0, "structure_in_HSE06": "A 4-fold site of As is empty.", "relaxation_energy_eV": {"HSE06": 0.6, "DD-r²SCAN": 0.6, "HISS": 0.67, "r²SCAN": 0.55}, "phonon_energy_meV": {"HSE06": 14, "DD-r²SCAN": 15, "HISS": 15, "r²SCAN": 14}, "Huang_Rhys_factor": {"HSE06": 41.0, "DD-r²SCAN": 39.0, "HISS": 43.0, "r²SCAN": 37.0}}, {"charge": 0, "net_spin_μB": 1, "structure_in_HSE06": "A 4-fold site of As is empty.", "relaxation_energy_eV": {"HSE06": 0.5, "DD-r²SCAN": 0.48, "HISS": 0.48, "r²SCAN": 0.47}, "phonon_energy_meV": {"HSE06": 14, "DD-r²SCAN": 15, "HISS": 15, "r²SCAN": 14}, "Huang_Rhys_factor": {"HSE06": 34.0, "DD-r²SCAN": 31.0, "HISS": 31.0, "r²SCAN": 32.0}}], "electron_capture": {"reaction": "v_As(+1) + e⁻ → v_As(0)", "centre": "attractive", "energy_released_eV": {"HSE06": 0.71, "DD-r²SCAN": 0.87, "HISS": 0.69, "r²SCAN": 0.67}, "barrier_rests_on_an_extended_curve_in": "HSE06, DD-r²SCAN, HISS and r²SCAN", "barrier_on_the_curves_eV": {"HSE06": 0.02, "DD-r²SCAN": 0.06, "HISS": 0.01, "r²SCAN": 0.02}, "Marcus's_barrier_eV": {"HSE06": 0.01, "DD-r²SCAN": 0.05, "HISS": 0.01, "r²SCAN": 0.01}, "emitted_light_eV": {"HSE06": 0.21, "DD-r²SCAN": 0.39, "HISS": 0.2, "r²SCAN": 0.2}, "absorbed_light_that_frees_the_carrier_eV": {"HSE06": 1.32, "DD-r²SCAN": 1.47, "HISS": 1.35, "r²SCAN": 1.22}, "doubts_on_the_cross_section": "The coupling along the line is very weak, as it is where symmetry forbids it, so other vibrations, or a band just past the edge, may carry the capture. An attractive centre often captures much faster through its hydrogen-like states.", "direct_multiphonon_cross_section_at_300_K_cm²": {"HSE06": 1.3e-17, "DD-r²SCAN": 2.8e-18, "HISS": 1.5e-17, "r²SCAN": 1.2e-17}, "its_range_among_the_hybrids_in_decades": 0.7, "in_HSE06": {"coupling_eV_per_u½Å": 0.0001, "coupling_taken_at": "v_As(0)", "Sommerfeld_factor_at_300_K": 8.8, "coefficient_at_300_K_cm³_per_s": 2.6e-10, "cross_section_cm²": {"150 K": 2.1e-17, "450 K": 9.1e-18}, "its_activation_energy_near_300_K_eV": -0.02}}, "hole_capture": {"reaction": "v_As(0) + h⁺ → v_As(+1)", "centre": "neutral", "energy_released_eV": {"HSE06": 1.37, "DD-r²SCAN": 1.48, "HISS": 1.69, "r²SCAN": 1.14}, "barrier_rests_on_an_extended_curve_in": "HSE06, DD-r²SCAN, HISS and r²SCAN", "barrier_on_the_curves_eV": {"DD-r²SCAN": "0.4 to 0.6, by where the extension begins"}, "Marcus's_barrier_eV": {"HSE06": 0.31, "DD-r²SCAN": 0.41, "HISS": 0.54, "r²SCAN": 0.19}, "emitted_light_eV": {"HSE06": 0.77, "DD-r²SCAN": 0.88, "HISS": 1.02, "r²SCAN": 0.59}, "its_width_at_0_K_eV": {"HSE06": 0.22, "DD-r²SCAN": 0.23, "HISS": 0.25, "r²SCAN": 0.21}, "absorbed_light_that_frees_the_carrier_eV": {"HSE06": 1.87, "DD-r²SCAN": 1.95, "HISS": 2.17, "r²SCAN": 1.61}, "direct_multiphonon_cross_section_at_300_K_cm²": {"HSE06": 9.5e-19, "HISS": 1.9e-21, "r²SCAN": 2.2e-17}, "its_range_among_the_hybrids_in_decades": 2.7, "in_HSE06": {"coupling_eV_per_u½Å": 0.019, "coupling_taken_at": "v_As(0)", "Sommerfeld_factor_at_300_K": 1.0, "coefficient_at_300_K_cm³_per_s": 1.1e-11, "cross_section_cm²": {"150 K": 4.6e-21, "450 K": 1.3e-17}, "its_activation_energy_near_300_K_eV": 0.19}}, "agreement_between_methods": {"the_level_lies": {"in the gap's upper half": "HSE06, DD-r²SCAN, HISS and r²SCAN"}, "the_lower_barrier_on_the_curves_is": {"the electron's": "HSE06, HISS and r²SCAN"}, "the_electron's_capture_is": {"inverted": "HSE06, DD-r²SCAN, HISS and r²SCAN"}, "the_hole's_capture_is": {"inverted": "HSE06, DD-r²SCAN, HISS and r²SCAN"}, "range_of_λ_among_the_hybrids_as_percent_of_its_mean": 7}, "atoms_in_HSE06": {"orbital_that_takes_the_carrier": "By Löwdin's projections at x = 0.5 and one k-point, which can make like atoms differ, it has 17% on Al4 (mostly p), 15% on Al3 (mostly p), 15% on Al1 (mostly p) and 13% on Al2 (mostly p), and 5% on the half of the atoms that is furthest from the defect.", "bonds_and_near_distances_that_change_most_Å_from_+1_to_0": ["Al4–Al2 3.889 → 3.302", "Al1–Al3 3.880 → 3.294", "Al4–Al3 3.894 → 3.701", "As2–Al3 2.454 → 2.560", "Al4–As4 2.453 → 2.558", "Al2–As3 2.454 → 2.558", "Al1–As1 2.455 → 2.559", "Al5–As5 2.465 → 2.488", "Al6–As6 2.465 → 2.488"], "shortest_distances_between_a_vacancy's_neighbours_Å": ["Al–Al 3.88 → 3.29 (4.02 in the perfect crystal)", "Al–Al 3.89 → 3.30 (4.02 in the perfect crystal)", "Al–Al 3.88 → 3.70 (4.02 in the perfect crystal)", "Al–Al 3.89 → 3.70 (4.02 in the perfect crystal)", "Al–Al 3.88 → 3.70 (4.02 in the perfect crystal)", "Al–Al 3.89 → 3.70 (4.02 in the perfect crystal)"], "columns": "atom | place at x = 0, in Å from the defect's middle | move to x = 1, in Å | moments at x = 0 and 1, in μB", "nearest_atoms": ["Al1 | 1.37 -1.37 1.37 | 0.07 0.20 -0.20 | 0.00 0.14", "Al2 | -1.37 -1.37 -1.37 | -0.07 0.21 0.20 | 0.00 0.14", "Al3 | 1.38 1.37 -1.38 | 0.06 -0.21 0.21 | 0.00 0.14", "Al4 | -1.38 1.38 1.38 | -0.06 -0.21 -0.21 | 0.00 0.14", "As1 | -0.01 -2.80 2.80 | 0.07 0.12 -0.12 | 0.00 0.00", "As2 | -0.01 2.81 -2.81 | 0.07 -0.12 0.12 | 0.00 0.00", "As3 | 0.01 -2.81 -2.81 | -0.07 0.12 0.12 | 0.00 0.00", "As4 | 0.01 2.81 2.81 | -0.07 -0.12 -0.12 | 0.00 0.00", "Al5 | 1.43 4.24 -4.24 | -0.01 -0.07 0.07 | 0.00 0.00", "Al6 | -1.43 4.24 4.24 | 0.01 -0.06 -0.07 | 0.00 0.00", "As5 | 0.00 5.66 -5.66 | 0.01 -0.03 0.03 | 0.00 0.00", "As6 | 0.00 5.66 5.66 | -0.01 -0.03 -0.03 | 0.00 0.00"]}, "curves_in_HSE06": {"columns": "x | Q in u½Å | the cell's energy in eV above its own minimum, of v_As(+1) | of v_As(0). Brackets mark a point that the curve leaves out, as one charge's electrons are changing their state there or before it, and a dash one that wasn't obtained.", "points": ["-2.03 | -10.14 | 2.605 | –", "-1.50 | -7.51 | 1.407 | –", "-0.99 | -4.97 | 0.606 | –", "-0.49 | -2.44 | 0.143 | (0.716)", "0.00 | 0.00 | 0.000 | (0.472)", "0.25 | 1.25 | 0.037 | 0.288", "0.50 | 2.50 | 0.147 | 0.134", "0.75 | 3.75 | 0.328 | 0.035", "1.00 | 5.00 | 0.577 | 0.000", "1.51 | 7.52 | (1.265) | 0.170", "1.93 | 9.64 | (2.009) | 0.644", "2.31 | 11.56 | (2.910) | 1.463", "2.65 | 13.26 | – | 2.736"]}, "host_crystal": {"primitive_cell_Å": ["2.8394 -2.8394 0.0000", "-2.8394 0.0000 -2.8393", "2.8394 2.8394 0.0000"], "supercell_matrix": [[-3, -6, -3], [-3, 0, 3], [-3, 0, -3]], "nearest_image_Å": 17, "means_over_directions_in_r²SCAN": {"optical_permittivity": 8.26, "static_permittivity": 10.3, "mean_longitudinal_optical_phonon_meV": 49}, "masses_of_one_band_and_valley_in_HSE06": {"electron": {"density_of_states": 0.35, "harmonic_mean": 0.31}, "hole": {"density_of_states": 0.94, "harmonic_mean": 0.25}}}, "notes_on_the_results": {"notes_with_values_in_HSE06_unless_they_name_another_method": ["v_As(0) is never the lowest charge (a negative U), by at least 0.09 eV: +1 and -1 are equal at 1.29 eV from the valence band's edge.", "In HSE06, DD-r²SCAN, HISS and r²SCAN the carrier changes its orbital on the defect between the minima. The curves keep to one orbital, so barriers beyond that change are less sure."]}, "run_times": ["HSE06 relaxation and search for lower electronic states in our DFT code, 3 runs (215 atoms): 25 to 33 s each on one H100.", "HSE06 in our DFT code: both charges' relaxations, the points of both curves, and the searches for lower electronic states (215 atoms): 299 s on one H100.", "HSE06 relaxation of the perfect supercell, and band edges in the primitive cell, in our DFT code (216 atoms): 13 s on one H100.", "HSE06 electron–phonon couplings with the band edges in our DFT code (215 atoms): 170 s on one H100.", "DD-r²SCAN in our DFT code: both charges' relaxations, the points of both curves, and the searches for lower electronic states (215 atoms): 558 s on one H100.", "DD-r²SCAN relaxation of the perfect supercell, and band edges in the primitive cell, in our DFT code (216 atoms): 24 s on one H100.", "HISS in our DFT code: both charges' relaxations, the points of both curves, and the searches for lower electronic states (215 atoms): 321 s on one H100.", "HISS relaxation of the perfect supercell, and band edges in the primitive cell, in our DFT code (216 atoms): 28 s on one H100.", "r²SCAN in our DFT code: both charges' relaxations, the points of both curves, and the searches for lower electronic states (215 atoms): 2,019 s on 32 vCPUs (AMD EPYC).", "r²SCAN relaxation of the perfect supercell, and band edges in the primitive cell, in our DFT code (216 atoms): 75 s on 32 vCPUs (Intel Xeon)."]}